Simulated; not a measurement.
{"formula": "MgV2O5", "space_group": "Cmcm", "property": "a calculation that gave no result", "of": {"calculation": "a core-hole calculation", "settings": {"element": "V", "functional": "hse06"}}, "method": {"name": "a core-hole calculation in HSE06, for the crystal as relaxed in r²SCAN+U (U = 1 eV on V)", "program": "dft"}, "notes": ["The remaining notes are on the crystal's structure and ground state.", "r²SCAN+U can choose the wrong magnetic order, or give one to a crystal that really has none.", "A U can give moments to a compound with one d electron that really has none, as it does the metal SrVO₃, and VO₂, whose ions really pair."], "structure": {"cell": {"a": 3.673, "b": 9.99, "c": 11.019}, "sites": [["Mg", "4c", 0, 0.1114, 0.25], ["V", "8f", 0, 0.1998, 0.5971], ["O", "4c", 0, 0.6982, 0.25], ["O", "8f", 0, 0.0408, 0.6273], ["O", "8f", 0, 0.2363, 0.078]], "relaxed_in": "r²SCAN+U (U = 1 eV on V)", "starting_structure": "a calculated one from the Materials Project"}, "ground_state": {"method": "r²SCAN+U", "program": "dft", "energy_above_hull_meV_per_atom": 20, "magnetic_order": "antiferromagnetic"}, "notes_on_the_results": {"notes": ["The DFT code gave no binding energy, since with the hole the supercell's moments or occupations changed by more than it allows for a hole."]}, "run_times": {"this_calculation": ["HSE06 single point (32 atoms, 12 k-points, spin-polarised): 5.0 min on 16 vCPUs (AMD EPYC).", "PBEsol+U DFPT permittivity and Born charges with their ground state (32 atoms, 48 k-points, 64-point k-mesh for the field's response in a reduced basis, spin-polarised): 8.7 min on 16 vCPUs (AMD EPYC).", "pydefect, image-charge correction: 2 s on 4 vCPUs (AMD EPYC).", "HSE06 ΔSCF core-level binding energy from a ground state and a core-hole run, with its final state rejected (96 atoms, 4 k-points, spin-polarised): 3.5 h on 32 vCPUs (Intel Xeon).", "Together these used 116 vCPU-hours."]}}